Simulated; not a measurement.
{"formula": "Nb4Ru5Zn", "space_group": "P4/mmm", "property": "plasma frequency and Fermi velocity", "method": {"name": "r²SCAN", "program": "The DFT code and BoltzTraP2 26.3.1", "known_error": "In our tests on 28 metals, its plasma frequencies missed the measured ones by 13% in the median and were mostly too high, most of all in the magnets Fe and FeSn, at 1.7 and 2.6 times the measured."}, "notes": ["BoltzTraP2 interpolated the bands from 2189 irreducible k-points. The sums over the Fermi surface are at 300 K, without spin–orbit coupling. The plasma frequency is Drude's, unscreened. All electrons are taken to have one mean free path λ, which isn't calculated. Correlations that make electrons heavier are left out.", "These are the figures of the magnetic order that is given, and can change much with that order.", "The remaining notes are on the crystal's structure and ground state.", "r²SCAN can give a metal moments that are too large, or that the real one lacks, and can choose the wrong order."], "caution": "The crystal's structure or ground state is in some doubt; see the notes after the results.", "structure": {"cell": {"a": 3.159, "c": 15.371}, "sites": [["Nb", "2g", 0, 0, 0.1027], ["Nb", "2g", 0, 0, 0.3118], ["Ru", "1c", 0.5, 0.5, 0], ["Ru", "2h", 0.5, 0.5, 0.2047], ["Ru", "2h", 0.5, 0.5, 0.4027], ["Zn", "1b", 0, 0, 0.5]], "relaxed_in": "r²SCAN", "starting_structure": "a calculated one from the Alexandria database"}, "values": {"plasma_frequency_eV": 3.77, "rms_fermi_velocity_1e5_m_per_s": 3.23, "resistivity_times_mean_free_path_1e-16_ohm_m2": 12.9, "lowest_plasma_frequency_eV": 1.64, "highest_plasma_frequency_eV": 4.47, "resistivity_times_mean_free_path_along_best_axis_1e-16_ohm_m2": 9.25, "resistivity_times_mean_free_path_along_worst_axis_1e-16_ohm_m2": 62.9, "spin_polarisation_of_current_percent": -2}, "ground_state": {"method": "r²SCAN", "program": "dft", "energy_above_hull_meV_per_atom": 55, "magnetic_order": "ferromagnetic", "kind_of_order_is_decided_in_this_method": false}, "notes_on_the_results": {"notes": ["The plasma frequency is 4.47 eV in the ab plane and 1.64 along c, with a root mean square of 3.77.", "The resistivity times λ is 9.25 × 10⁻¹⁶ Ω m² in the ab plane and 62.9 along c, with a harmonic mean of 12.9.", "The mean plasma frequency is 2.64 eV for the majority spin and 2.69 eV for the minority spin, which add in squares. In these sums the two spins have 0.57 and 0.23 states per eV and atom, with root-mean-square velocities of 2.69 and 4.28 × 10⁵ m/s. With one relaxation time, the current's spin polarisation is 2%, in favour of the minority spin.", "The remaining notes are on the crystal's structure and ground state.", "The magnetic order is undecided, since the lowest states are too close to rank with confidence.", "The ground state leaves out spin–orbit coupling, which is strong on Ru, and can change or remove the moments, and with them the order and any gap."]}, "run_times": {"this_property": ["r²SCAN single point with band energies, 13 runs (10 atoms, 576 k-points, spin-polarised): from 19 s (bands at 63 k-points) to 40 s (bands at 320 k-points) on 16 vCPUs (AMD EPYC), summing to 6.8 min.", "BoltzTraP2, band interpolation and Boltzmann transport, 5 runs (10 atoms): from 8 s (20 bands, 63 irreducible k-points) to 74 s (24 bands, 2,189 irreducible k-points) on 4 vCPUs (Intel Xeon), summing to 2.3 min.", "Together these used 2.0 vCPU-hours."]}}